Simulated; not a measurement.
{"property": "XPS core-level shifts at a defect", "host": "bulk hexagonal BN", "formula": "BN", "space_group": "P6_3/mmc", "defect": "C on a site of N next to Mg on a site of B", "symbol": "C_N–Mg_B(0)", "charge": 0, "series": ["Core-level shifts of Mg in bulk hexagonal BN", "Core-level shifts of C in bulk hexagonal BN", "Core-level shifts of the host's atoms around a guest on a site of N next to Mg on a site of B in bulk hexagonal BN"], "method": "Every value is calculated by DFT, and not measured, in the plane-wave PAW program VASP 6.6.1. The cell has 168 sites, on the measured lattice (Wyckoff, Crystal Structures, volume 1, 1963), with one mean-value k-point, a cutoff of 410 eV and the PAW files B_GW, C, Mg_GW and N. The start is the lowest state of this charge in an earlier search of many sites, shapes and spins, in r²SCAN and HSE06. Its relaxation is in the meta-GGA r²SCAN, as a closed shell. That state's bonds, charges and core levels are used to choose at most three atoms, within 5.5 Å of the defect. On that structure, r²SCAN, the screened hybrid HSE06 and the GGA PBEsol give each one's binding energy as the difference of two total energies (ΔSCF), without and with a whole core hole. Its electron leaves the cell, the valence electrons relax, and the atoms and the other core electrons are held. The hole has no spin, and there is no spin–orbit coupling. Such an energy holds a constant of the PAW file, so only its shift is given, from a reference in the same supercell. Our own code aligns each cell with the perfect one by its far atoms' core levels, and takes out the potential of a charged defect's images, as Kumagai and Oba's point charges (Phys. Rev. B 89, 195205) in the crystal's calculated static permittivity. Bader charges are from critic2, with the smooth valence density summed in the whole density's basins, so they can differ from all-electron ones. The warm-ups start from neutral atoms' density, which in a charged cell draws a harmless warning from VASP's mixer (BRMIX).", "definitions": "A positive shift is to a higher binding energy. It's that between two peaks of one sample, with one Fermi level, in the limit of few defects. A defect that moves the Fermi level also moves all the peaks together, which isn't counted. A charged defect's own potential is counted, with no screening by free carriers or by a nearby defect of the other sign. The initial-state part is from the Kohn–Sham core level in the ground state, and the screening part is the rest, which is negative where the electrons screen the hole better than at the reference. The final state is the one that an SCF with a closed shell reached, and there are no satellites, widths or intensities. Few atoms lie beside a dilute defect, so a shift doesn't show that its peak could be seen. A small v is a vacancy.", "lab_check": "This method missed its lab check, whose mark was a mean miss of 25%. On 36 shifts of a host's atom with one or two known bonds changed, r²SCAN's mean miss was 0.63 eV, or 56% of the measured shifts' mean size (59% in HSE06 and 52% in PBEsol). Of the 34 that were measured at 0.3 eV or more, it gave 33 the right sign and 1 almost no shift, but it gave the smaller shift of Si–H in silicon the wrong sign. All are lines of O, C, Si, Ge or As, so no metal's line was checked, and none was measured at a lone defect in a bulk crystal. They are of the same bond at a surface, at an interface or in a film, where its strain, screening and charge differ. Our shift was too large in 13 of the 14 where our defect was charged (mostly O–H), and too small in 15 of the 22 where it was neutral. On 6 shifts between two forms of a guest, mostly in heavily doped or implanted samples, r²SCAN's mean miss was 2.55 eV (89%), with every sign right. Most of that miss is from two shifts in SiO₂ between forms of opposite charge, which it made about 2.5 times too large.", "known_error": "In our tests in r²SCAN, a cell about twice as large moved 35 shifts at 16 charged defects by a mean 0.02 eV (1.5% of their mean size) and at most 0.08, and 12 shifts at 6 neutral ones by a mean 0.04 eV (6%) and at most 0.15, at a deep defect in silicon. A cutoff of 600 eV with harder PAW files for the light elements moved 20 shifts by a mean 0.01 eV (0.7%). Like atoms' core levels in the perfect cells differ by up to 0.04 eV, and mostly by under 0.01, so a shift of under 0.1 eV means little. Searching 61 defects again, with three times the random moves, found a lower state at 7 of their 183 stable charges (4%).", "notes": ["In our test on one pair of gas molecules, the frozen core of this PAW file for Mg made the Mg 2p shift 13% larger than all-electron ΔSCF's in PySCF.", "In our test on one pair of gas molecules, the frozen core of this PAW file for B made the B 1s shift 7% larger than all-electron ΔSCF's in PySCF."], "lines": [{"line": "Mg 2p", "atom": "Mg1", "which": "the defect's own Mg", "neighbours_in_r²SCAN": "3 N at 1.94 to 2.14 Å and 1 C at 2.11 Å", "Bader_charge_in_r²SCAN_e": 1.61, "against": "the line of Mg_B(-1) in the same crystal", "shift_eV": {"r²SCAN": 2.33, "HSE06": 2.39, "PBEsol": 2.27}, "agreement_between_methods": "The three methods agree on the sign. They span 0.12 eV, or 5% of their mean size.", "parts_in_r²SCAN_eV": {"initial_state": 2.51, "screening": -0.18}, "alignment_and_images_included_in_r²SCAN_eV": 0.68, "reference_sites_in_r²SCAN": [{"neighbours": "4 N at 1.88 to 2.23 Å", "Bader_charge_e": 1.6}]}, {"line": "C 1s", "atom": "C2", "which": "the defect's own C", "neighbours_in_r²SCAN": "2 B at 1.47 Å and 1 Mg at 2.11 Å", "Bader_charge_in_r²SCAN_e": -1.66, "against": "the line of C_N(-1) in the same crystal", "note": "With the hole the lowest empty level lies only 0.10 eV in r²SCAN and 0.07 eV in PBEsol above the highest filled one, at this k-point, and the far atoms feel only part of the charge that they do of a hole in the perfect crystal (74% in PBEsol). So some charge may have fallen towards that hole, or another final state may lie close by, and this shift is less sure.", "shift_eV": {"r²SCAN": 3.57, "HSE06": 4.12, "PBEsol": 3.32}, "agreement_between_methods": "The three methods agree on the sign. They span 0.80 eV, or 22% of their mean size.", "parts_in_r²SCAN_eV": {"initial_state": 4.77, "screening": -1.2}, "alignment_and_images_included_in_r²SCAN_eV": 0.73, "reference_sites_in_r²SCAN": [{"neighbours": "3 B at 1.46 Å", "Bader_charge_e": -2.5}]}, {"line": "B 1s", "atom": "B3", "which": "the B whose bonds the defect changes most, or one of several such, which is on or near a site of its own, 1.5 Å from the nearest part of the defect", "neighbours_in_r²SCAN": "2 N at 1.42 to 1.47 Å and 1 C at 1.47 Å", "Bader_charge_in_r²SCAN_e": 2.13, "against": "the line of B in the perfect crystal", "shift_eV": {"r²SCAN": -1.01, "HSE06": -0.9, "PBEsol": -1.01}, "agreement_between_methods": "The three methods agree on the sign. They span 0.11 eV, or 11% of their mean size.", "parts_in_r²SCAN_eV": {"initial_state": -0.66, "screening": -0.35}, "alignment_and_images_included_in_r²SCAN_eV": 0.04, "reference_sites_in_r²SCAN": [{"neighbours": "3 N at 1.45 Å", "Bader_charge_e": 2.22}]}], "structure_in_r²SCAN": {"shape": "One Mg lies between the sites, with 3 N at 1.94 to 2.14 Å and 1 C at 2.11 Å. One C lies on a 3-fold site of N, with 2 B at 1.47 Å and 1 Mg at 2.11 Å. A 3-fold site of B is empty, 1.25 Å from the Mg and 1.55 Å from the C. Those two atoms are 2.11 Å apart.", "largest_force_eV_per_Å": 0.03, "triplet_above_the_closed_shell_at_this_structure_and_k_point_eV": 0.74, "nearest_and_most_shifted_atoms": {"columns": "atom, x, y and z (Å from the defect's middle), Bader charge (e), and initial-state shift (eV; B 1s, C 1s, Mg 2p and N 1s) from its own site in the perfect crystal, or for one of the defect's own atoms from its reference", "rows": ["Mg1 0.459 0.264 0.890 +1.61 +2.51", "C2 -0.903 -0.502 -0.531 -1.66 +4.77", "B3 -2.073 0.383 -0.537 +2.13 -0.66", "B4 -0.693 -1.958 -0.530 +2.12 -0.55", "N5 0.382 1.801 -0.310 -2.09 -1.30", "N6 1.798 -0.582 -0.226 -2.12 -1.61", "N7 0.435 0.238 3.030 -2.28 +1.23", "N8 -2.017 -2.613 -0.413 -2.16 +0.20", "N9 -3.300 -0.424 -0.420 -2.17 +0.17", "B10 1.666 2.418 -0.388 +2.21 -0.39", "B11 2.964 0.206 -0.358 +2.21 -0.55", "B12 1.791 -1.960 -0.405 +2.22 -0.83", "N13 -2.090 1.804 -0.506 -2.22 -0.30", "B14 -0.816 2.509 -0.435 +2.22 -0.75", "N15 0.528 -2.690 -0.488 -2.22 -0.31", "B16 0.434 1.713 3.118 +2.20 +0.70", "B17 1.713 -0.502 3.118 +2.20 +0.69", "B18 -0.844 -0.501 3.104 +2.20 +0.69"]}, "references": {"C_N(-1)": "One C lies on a 3-fold site of N, with 3 B at 1.46 Å.", "Mg_B(-1)": "One Mg lies between the sites, with 4 N at 1.88 to 2.23 Å. A 3-fold site of B is empty, 1.11 Å from the Mg."}, "primitive_cell_Å": ["2.5040 0.0000 0.0000", "-1.2520 2.1685 0.0000", "0.0000 0.0000 6.6610"], "supercell_matrix": [[-2, 3, -1], [-2, 3, 1], [5, 3, -1]], "nearest_image_Å": 12.8}, "run_times": ["r²SCAN relaxation in VASP, with core levels and a triplet's single point, 3 runs (168 atoms): 270 to 1,703 s each on 16 vCPUs (AMD EPYC).", "r²SCAN relaxation of the perfect cell in VASP, with core levels (168 atoms): 107 s on 16 vCPUs (AMD EPYC).", "r²SCAN single point in VASP, and its Bader charges in critic2, 4 runs (168 atoms): 129 to 213 s each on 16 vCPUs (AMD EPYC).", "r²SCAN single points without a core hole and with each, in VASP, from a semilocal warm-up, 5 runs (168 atoms): 329 to 1,165 s each on 16 vCPUs (AMD EPYC, Intel Xeon).", "HSE06 single point without a core hole, in VASP, from a semilocal warm-up, 4 runs (168 atoms): 433 to 575 s each on 16 vCPUs (AMD EPYC, Intel Xeon).", "HSE06 single point with a core hole, in VASP, from a semilocal warm-up, 7 runs (168 atoms): 361 to 2,855 s each on 16 vCPUs (AMD EPYC).", "PBEsol single points without a core hole and with each, in VASP, from a semilocal warm-up, 5 runs (168 atoms): 134 to 349 s each on 16 vCPUs (AMD EPYC).", "PBEsol single point without a core hole, in VASP, from a semilocal warm-up (168 atoms): 57 s on 16 vCPUs (AMD EPYC)."]}